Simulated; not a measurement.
{"formula": "CsBr", "space_group": "Pm-3m", "property": "the elastic constants, and the bulk, shear and Young's moduli", "method": {"name": "small strains, starting from the crystal as relaxed in r²SCAN+D4", "program": "our DFT code", "run_in": "r²SCAN+D4", "as_run": ["Our DFT code strained the relaxed crystal, in r²SCAN+D4."], "in_general": "The cell is strained slightly along each independent direction, its atoms are relaxed, and the elastic constants are read from the stresses, in the ground state's own method and magnetic order. The moduli are Hill's means for a dense polycrystal at 0 K. They say how a perfect crystal gives at first, and nothing of when it yields or breaks. Our DFT code, VASP or ABINIT gives the forces and stresses, and our own scripts fit the constants to them. Outside our DFT code they also relax the atoms, and they correct VASP's stress for its cutoff."}, "notes": ["Our DFT code strained the relaxed crystal, in r²SCAN+D4."], "values": {"bulk_modulus_in_GPa": 16, "shear_modulus_in_GPa": 10, "Young's_modulus_in_GPa": 24}, "structure": {"cell": {"a": 4.303}, "sites": [["Cs", "1a", 0, 0, 0], ["Br", "1b", 0.5, 0.5, 0.5]], "relaxed_in": "r²SCAN+D4", "starting_structure": "a measured one from the Crystallography Open Database"}, "notes_on_the_results": {"notes": ["Elastic constants in GPa (atoms relaxed under strains of about 1%): C₁₁ = 31.4, C₁₂ = 8.5, C₄₄ = 8.9.", "A polycrystal, by Hill's mean: bulk modulus 16.2 GPa, shear modulus 9.8 GPa, Young's modulus 24.5 GPa, Poisson's ratio 0.25.", "A scan of these strained cells with the program dftd4 found no sharp step in D4."]}, "run_times": {"this_calculation": ["Our DFT code, r²SCAN+D4 relaxation in a fixed cell for the elastic constants, 3 runs (2 atoms, 256 k-points, 1 step): 1 to 2 s each on 4 vCPUs, summing to 5 s.", "dftd4, D4 dispersion coefficients under strain (2 atoms): 1 s on 4 vCPUs (AMD EPYC).", "Together these used 24 vCPU-seconds."]}}